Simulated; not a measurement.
{"formula": "Sc2S3", "space_group": "R-3c", "property": "elastic stiffness", "method": {"name": "r²SCAN, from the stresses under strains of about 1% with the atoms relaxed, at 0 K", "program": "dft", "known_error": "In our tests of r²SCAN on semiconductors and insulators without moments, the bulk modulus was typically 6% from the measured one (167 crystals), and the shear modulus 4%, mostly too high (57)."}, "notes": ["The constants are the independent ones, in Voigt's notation, with x along a and y in the plane of a and b.", "The first three moduli are a polycrystal's, as Hill's means of Reuss's and Voigt's bounds, and they give the sound speeds and the Debye temperature. The hydrostatic bulk modulus is a single crystal's, in the limit of zero pressure. The minimum conductivity is Cahill's estimate of what vibrations alone would carry in the same solid fully disordered, at high temperature, and isn't the crystal's.", "An elastically stable crystal can still have unstable vibrations.", "The remaining notes are on the crystal's structure and ground state.", "The gap in r²SCAN is typically 20 to 30% too narrow, by our tests."], "caution": "The crystal's structure or ground state is in some doubt; see the notes after the results.", "values": {"bulk_modulus_GPa": 87.8, "shear_modulus_GPa": 38.9, "young_modulus_GPa": 102, "poisson_ratio": 0.31, "elastically_stable": true, "elastic_constants_GPa": {"C11": 134, "C12": 66.4, "C13": 63.1, "C33": 136, "C44": 46.7, "C14": -5.0}, "density_g_per_cm3": 2.92, "hydrostatic_bulk_modulus_GPa": 87.8, "bulk_modulus_bounds_GPa": [87.8, 87.8], "shear_modulus_bounds_GPa": [38.2, 39.6], "universal_anisotropy_index": 0.18, "bulk_over_shear_modulus": 2.26, "young_moduli_along_x_y_z_GPa": [90.6, 90.6, 96.7], "linear_compressibilities_along_x_y_z_per_TPa": [3.78, 3.78, 3.83], "longitudinal_sound_speed_km_per_s": 6.92, "transverse_sound_speed_km_per_s": 3.65, "mean_sound_speed_km_per_s": 4.08, "debye_temperature_K": 439, "minimum_lattice_thermal_conductivity_W_per_m_K": 1.0}, "measured": ["Measured on Sc2S3 (Fddd): density 2.91 g/cm³.", "Measured on Sc2S3 (orthorhombic, Fddd): density 2.91 g/cm³ (298 K)."], "structure": {"cell": {"a": 6.452, "c": 17.621}, "sites": [["Sc", "12c", 0, 0, 0.1537], ["S", "18e", 0.3087, 0, 0.25]], "relaxed_in": "r²SCAN", "starting_structure": "a calculated one from the Alexandria database"}, "ground_state": {"method": "r²SCAN", "program": "dft", "energy_above_hull_meV_per_atom": 37, "magnetic_order": "none"}, "notes_on_the_results": {"notes": ["The remaining notes are on the crystal's structure and ground state.", "The crystal lies 37 meV per atom above another structure of this formula, one from the Materials Project in space group Fddd."]}, "run_times": {"this_property": ["r²SCAN relaxation in a fixed cell for the elastic constants, 4 runs (10 atoms, 108 k-points, 4 steps): 9 to 11 s each on 16 vCPUs (AMD EPYC), summing to 40 s.", "r²SCAN relaxation in a fixed cell for the elastic constants (10 atoms, 108 k-points, 2 steps): 10 s on 4 vCPUs (AMD EPYC).", "Together these used 11 vCPU-minutes."]}}